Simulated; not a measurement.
{"formula": "CdSe", "space_group": "F-43m", "property": "point defect", "of": {"defect": "Se on Cd's site"}, "method": {"name": "r²SCAN+rVV10 supercell at one k-point, searched from several starting structures in PBEsol, corrected for its size, and set against HSE06's band edges", "program": "VASP 6.6.1, with our DFT code for the band edges and the permittivity, and pydefect 0.10.1 for the correction", "known_error": "This sort of defect wasn't checked systematically, but donors' levels deeper than 0.1 eV were 0.4 eV from measured ones on average, and anion vacancies' 0.6 eV; formation energies were 0.5 eV off for Schottky and Frenkel pairs, nearly all in halides, and a like calculation of neutral oxygen vacancies was 0.8 eV off."}, "notes": ["Charges from +4 to −2 were calculated, in a supercell of 54 atoms whose images lie 12.9 Å apart. There, at one mean-value k-point, away from Γ, VASP relaxed 24 defect structures with PBEsol, and then, with r²SCAN+rVV10, the best at each charge that the defect held. A relaxation stops, often at its first step in the second functional, once it is predicted to gain under 4 meV more in the first or 8 meV in the second, and that gain is counted. One that runs out of steps may have up to 50 meV left. The size correction (after Kumagai and Oba) uses a static permittivity of 9.9."], "caution": "Some of these results are doubtful; see the notes after them.", "values": {"host_band_gap_eV": 1.52, "stable_charges": [2, 1, 0, -1, -2], "transition_levels": [{"charges": "+2/+1", "above_valence_band_eV": 0.12, "below_conduction_band_eV": 1.4}, {"charges": "+1/0", "above_valence_band_eV": 0.53, "below_conduction_band_eV": 1.0}, {"charges": "0/-1", "above_valence_band_eV": 1.41, "below_conduction_band_eV": 0.12}, {"charges": "-1/-2", "above_valence_band_eV": 1.51, "below_conduction_band_eV": 0.02}], "formation_energy_with_fermi_level_at_valence_band_top_eV": {"+2": 0.82, "+1": 0.94, "0": 1.47, "-1": 2.87, "-2": 4.38}, "formation_energy_with_fermi_level_in_mid_gap_eV": 1.47, "growth_for_these_energies": {"favours_the_defect": "most", "chemical_potentials_from_elements_at_0_K_eV": {"Se": 0.0, "Cd": -1.45}, "in_equilibrium_with": ["elemental Se"]}, "opposite_growth": {"chemical_potentials_from_elements_at_0_K_eV": {"Se": -1.45, "Cd": 0.0}, "in_equilibrium_with": ["elemental Cd"], "adds_to_formation_energy_eV": 2.91}, "unpaired_electrons": {"+2": 0, "+1": 1, "0": 0, "-1": 1, "-2": 0}, "capture_of_a_carrier": {"charge_before": 1, "captures": "electron", "zero_phonon_line_eV": 1.0, "relaxation_energy_eV": 0.47, "mean_phonon_energy_meV": 18, "huang_rhys_factor": 25.7, "classical_barrier_to_nonradiative_capture_eV": 0.15, "emission_peak_if_radiative_eV": 0.53, "emission_width_at_300_K_eV": 0.37}}, "structure": {"cell": {"a": 6.101}, "sites": [["Cd", "4a", 0, 0, 0], ["Se", "4c", 0.25, 0.25, 0.25]], "relaxed_in": "r²SCAN+rVV10", "starting_structure": "a calculated one from the Materials Project"}, "ground_state": {"method": "r²SCAN+rVV10", "program": "our DFT code", "energy_above_hull_meV_per_atom": 0, "magnetic_order": "none"}, "notes_on_the_results": {"notes": ["Aligned by the mean electrostatic potential, HSE06's valence-band top lies 0.27 eV below r²SCAN+rVV10's, and its conduction-band bottom 0.25 eV above r²SCAN+rVV10's, whose gap is 1.01 eV with the supercell's settings. Unless it is said below, a deep level stays put while those edges move, so its depth changes by that edge's shift.", "At a charge of +2, it has 4 Se at 2.50 to 2.70 Å, where Cd had 4 Se at 2.64 Å. At a charge of +1, with one unpaired electron and 82% of the atoms' spin on two Se, it has 3 Se at 2.50 to 2.63 Å, where Cd had 4 Se at 2.64 Å, and lies 0.6 Å off the site. At a charge of 0, it has 3 Se at 2.52 to 2.62 Å, where Cd had 4 Se at 2.64 Å, and lies 0.9 Å off the site. At a charge of −1, with one unpaired electron and 67% of the atoms' spin on one Se, it has 3 Se at 2.58 to 3.11 Å, where Cd had 4 Se at 2.64 Å, and lies 1.3 Å off the site. At a charge of −2, it has 2 Se at 2.59 to 2.81 Å and 2 Cd at 2.73 Å, where Cd had 4 Se at 2.64 Å, and lies 1.8 Å off the site, and one Se atom has moved 1.3 Å away from the defect's site.", "At a charge of +1 the defect can capture an electron from the conduction-band bottom, which frees 1.00 eV. The atoms then move, by 5.2 amu^½ Å in mass-weighted distance, and give 0.47 eV to phonons, so the emission peaks at 0.53 eV. Of that relaxation, 0.09 eV is the correction for the cell's size, mostly for the ions' polarisation beyond it. The motion and its forces are only those within the cell. By the forces that set off that motion, the phonons' mean energy is 18 meV, and so the Huang–Rhys factor is 26. That makes the band 0.22 eV wide at half its height in the cold, and 0.37 eV at 300 K. The two states' parabolas cross 0.15 eV up, which is the classical barrier to capture without light. Any error in HSE06's gap passes into these energies. Stiff modes rule the phonons' mean energy, so the Huang–Rhys factor is a lower bound. In our tests in GaN, this method's emission peaks were 0.15 to 0.9 eV too low.", "That near the valence-band top, and at so high a charge, (+2/+1) may not lie in the gap at all, given the error of the correction for the cell's size. That near the conduction-band bottom, and at so high a charge, (−1/−2) may not lie in the gap at all, given the error of the correction for the cell's size.", "The level (+2/+1) lies inside r²SCAN's own valence band, and would leave the gap if it moved with that edge to HSE06's. The level (0/−1) lies inside r²SCAN's own conduction band, and would leave the gap if it moved with that edge to HSE06's. The level (−1/−2) lies inside r²SCAN's own conduction band, and would leave the gap if it moved with that edge to HSE06's. The charge −1 is stable by only 0.05 eV, which is within this method's error, so it may not be stable at all. Places off the site weren't searched at a charge of +4, and so small an ion may lie lower at one. Only the nearest neighbours are listed, so longer bonds may be left out.", "The remaining notes are on the crystal's structure and ground state.", "At its size, the gap in r²SCAN+rVV10 is typically 20 to 40% too narrow, by our tests, and can be under half the real one."]}, "run_times": {"this_property": ["Our DFT code, r²SCAN single point, 2 runs (2 atoms): 3 s (6×6×6 k-mesh) and 4 s (9×9×9 k-mesh) on 4 vCPUs (Intel Xeon).", "Our DFT code, r²SCAN single point with band energies, 3 runs (2 atoms): from 3 s (6×6×6 k-mesh, bands at 2 k-points) to 4 s (7×7×7 k-mesh, bands at 4 k-points) on 4 vCPUs, summing to 11 s.", "Our DFT code, HSE06 single point with band energies (2 atoms, 7×7×7 k-mesh, bands at 1 k-point): 12 s on 16 vCPUs (AMD EPYC).", "Our DFT code, r²SCAN DFPT Γ-point phonons, permittivity and Born charges with their ground state (2 atoms, 7×7×7 k-mesh, 10×10×10 k-mesh for the density and further k-points of its own for the field's response): 19 s on 4 vCPUs (AMD EPYC).", "pydefect, finite-size charge corrections, 24 runs: 2 to 3 s each on 4 vCPUs, summing to 58 s.", "Its runs, timed or not, include those on the perfect crystal, and any on an element, but not those behind its hull of competing phases."]}}